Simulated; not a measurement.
{"formula": "Pd2CuGa", "space_group": "I4/mmm", "property": "optical response and colour of a metal", "method": {"name": "r²SCAN", "program": "dft", "known_error": "In our tests on 21 metals, its reflectance near 633 nm missed the measured one by 4 percentage points in the median, but by 19 to 28 in copper, TiN and AuAl₂, and in an earlier test by 38 in VN."}, "notes": ["The spectrum is that of independent particles, without local fields or spin–orbit coupling. The free electrons' damping isn't calculated, but taken as 0.1 eV. The transitions between bands are smeared by 0.1 eV, and their lifetimes, which would smooth peaks and dips, are left out.", "A reflectance is a flat surface's at normal incidence, and the colour is that of its mirror reflection in daylight. They and ε are means over polarisations. The film is free-standing and has that mean ε, and the sunlight is AM1.5G. The sphere is far smaller than the wavelength, and a value for a range is a mean over photon energy.", "r²SCAN puts the filled d bands of Cu too high, so any transitions from them begin too low, in a true metal by some tenths of an eV.", "The lowest plasmon is taken as the first energy at which ε₁ rises through zero with an ε₂ under 2, or under 5 if that zero is sharp."], "values": {"unscreened_plasma_energy_of_free_electrons_eV": 7.14, "least_unscreened_plasma_energy_over_polarisations_eV": 6.2, "polarisation_of_plasmon_and_onset": "along c", "lowest_plasmon_eV": null, "interband_onset_eV": null, "reflectance_percent": {"450 nm": 51, "550 nm": 56, "633 nm": 59, "650 nm": 60}, "permittivity_at_633_nm": {"ε1": -5.7, "ε2": 15}, "interband_ε2": {"0.5 eV": 13, "0.75 eV": 11, "1 eV": 14, "1.25 eV": 12, "1.5 eV": 13, "2 eV": 14, "3 eV": 8.8, "5 eV": 5.5}, "plasmonic_quality_−ε1/ε2_at_633_nm": 0.39, "colour_CIELAB": {"L*": 80, "a*": 1, "b*": 5, "C*": 5}, "sunlight_absorbed_by_an_opaque_piece_percent": 34, "daylight_through_a_10_nm_film_percent": 32, "width_of_hyperbolic_range_eV": 0.0, "absorption_of_a_small_sphere_in_water_um2_per_um3": {"400 to 700 nm": 23, "700 to 1350 nm": 5.7}, "mean_interband_ε2_from_800_to_2500_nm": 12}, "structure": {"cell": {"a": 4.019, "c": 6.783}, "sites": [["Pd", "4d", 0, 0.5, 0.25], ["Cu", "2a", 0, 0, 0], ["Ga", "2b", 0, 0, 0.5]], "relaxed_in": "r²SCAN", "starting_structure": "a calculated one from the Open Quantum Materials Database"}, "ground_state": {"method": "r²SCAN", "program": "dft", "energy_above_hull_meV_per_atom": 0, "magnetic_order": "none"}, "notes_on_the_results": {"notes": ["The free electrons' plasma energy is 7.14 eV (6.2 across c and 8.7 along c). The plasmon is given for light polarised along c, where the crystal conducts best. That polarisation's ε₁ first rises through zero at 4.84 eV, but with an ε₂ of 5.7 that is too damped to count as a plasmon. That polarisation has no plasmon up to 24 eV.", "Up to 8 eV, the mean ε₂ of the transitions between bands has local peaks of 14 at 1.8 eV and 6.8 at 5.6 eV. For light polarised along c, the ε₂ of the transitions between bands is already over 1 at 0.3 eV, the lowest energy that is looked at, so no onset is given.", "At 633 nm, by axis, ε is −3.5 + 17i across c and −10 + 11i along c. Depending on the polarisation, it reflects 55% across c and 67% along c, a contrast of 12 points.", "The absorption of a small sphere of it in water has no strong, clear peak between 0.5 and 5 eV, but rises to 61 μm² per μm³ by 5 eV. The sphere's plasmon needs ε₁ near −3.5 and a small ε₂.", "From 6.32 eV to 8 eV, the highest that is looked at, ε₁ is negative for one polarisation and positive for another, and that is the widest of several such stretches. But to count as hyperbolic it has to be larger in size than ε₂ in both, and no such range is 0.05 eV wide. Within that stretch it comes nearest at 6.62 eV, where ε is 0.59 + 4.9i across c and −0.58 + 4.9i along c."]}, "run_times": {"this_property": ["r²SCAN single point with independent-particle optics (4 atoms, 1,024 k-points, 28 empty bands): 4.4 min on 4 vCPUs (AMD EPYC)."]}}